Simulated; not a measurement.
{"formula": "NiIr2Pt", "space_group": "I-4m2", "property": "plasma frequency and Fermi velocity", "method": {"name": "r²SCAN", "program": "The DFT code and BoltzTraP2 26.3.1", "known_error": "In our tests on 28 metals, its plasma frequencies missed the measured ones by 13% in the median and were mostly too high, most of all in the magnets Fe and FeSn, at 1.7 and 2.6 times the measured."}, "notes": ["BoltzTraP2 interpolated the bands from 301 irreducible k-points. The sums over the Fermi surface are at 300 K, without spin–orbit coupling. The plasma frequency is Drude's, unscreened. All electrons are taken to have one mean free path λ, which isn't calculated. Correlations that make electrons heavier are left out.", "These are the figures of the magnetic order that is given, and can change much with that order.", "The remaining notes are on the crystal's structure and ground state.", "r²SCAN can give a metal moments that are too large, or that the real one lacks, and can choose the wrong order."], "values": {"plasma_frequency_eV": 5.47, "rms_fermi_velocity_1e5_m_per_s": 4.48, "resistivity_times_mean_free_path_1e-16_ohm_m2": 8.03, "lowest_plasma_frequency_eV": 3.58, "highest_plasma_frequency_eV": 6.2, "resistivity_times_mean_free_path_along_best_axis_1e-16_ohm_m2": 6.45, "resistivity_times_mean_free_path_along_worst_axis_1e-16_ohm_m2": 15.8, "spin_polarisation_of_current_percent": -13}, "structure": {"cell": {"a": 3.798, "c": 7.566}, "sites": [["Ni", "2a", 0, 0, 0], ["Ir", "2b", 0, 0, 0.5], ["Ir", "2c", 0, 0.5, 0.25], ["Pt", "2d", 0, 0.5, 0.75]], "relaxed_in": "r²SCAN", "starting_structure": "a calculated one from the Alexandria database"}, "ground_state": {"method": "r²SCAN", "program": "dft", "energy_above_hull_meV_per_atom": 66, "magnetic_order": "ferromagnetic"}, "notes_on_the_results": {"notes": ["The plasma frequency is 6.20 eV in the ab plane and 3.58 along c, with a root mean square of 5.47.", "The resistivity times λ is 6.45 × 10⁻¹⁶ Ω m² in the ab plane and 15.8 along c, with a harmonic mean of 8.03.", "The mean plasma frequency is 3.60 eV for the majority spin and 4.11 eV for the minority spin, which add in squares. In these sums the two spins have 0.32 and 0.46 states per eV and atom, with root-mean-square velocities of 4.60 and 4.39 × 10⁵ m/s. With one relaxation time, the current's spin polarisation is 13%, in favour of the minority spin."]}, "run_times": {"this_property": ["r²SCAN single point with band energies, 3 runs (4 atoms, 4,800 k-points, spin-polarised): from 22 s (bands at 163 k-points) to 34 s (bands at 301 k-points) on 16 vCPUs (Intel Xeon), summing to 81 s.", "BoltzTraP2, band interpolation and Boltzmann transport, 2 runs (4 atoms): 15 s (11 bands, 163 irreducible k-points) and 16 s (12 bands, 301 irreducible k-points) on 4 vCPUs (AMD EPYC).", "Together these used 24 vCPU-minutes."]}}